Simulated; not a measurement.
{"formula": "LuGa2", "space_group": "Imma", "property": "electric field gradients and quadrupole couplings", "method": {"name": "r²SCAN", "program": "dft", "known_error": "In our tests on 74 crystals, 83 quadrupole couplings of various elements lay typically 10% from the measured ones, and within 25% four times in five, though small ones can be far off."}, "notes": ["The gradients are for atoms at rest. Vzz is the tensor's principal value of largest size. A coupling is the size of eQVzz/h, for the isotope's tabulated quadrupole moment Q (Stone, IAEA, INDC(NDS)-0833, 2021).", "Spin–orbit coupling is left out, which can move the gradients at and beside Lu. In our tests it moved some heavy elements' by next to nothing, and Bi's in Bi₂Se₃ by over half."], "caution": "Some of these results are doubtful; see the notes after them.", "values": {"sites": {"Lu": {"Vzz_1e21_V_per_m2": -2.49, "asymmetry": 0.07, "isotope": "175Lu", "quadrupole_coupling_size_MHz": 210, "highest_NQR_line_MHz": 45.1}, "Ga": {"Vzz_1e21_V_per_m2": 4.74, "asymmetry": 0.0, "Vzz_axis": "at 62° to its shortest bond (to Ga)", "isotope": "69Ga", "quadrupole_coupling_size_MHz": 19.6, "highest_NQR_line_MHz": 9.8}}}, "structure": {"cell": {"a": 4.152, "b": 6.812, "c": 8.028}, "sites": [["Lu", "4e", 0, 0.25, 0.0609], ["Ga", "8h", 0, 0.0505, 0.6599]], "relaxed_in": "r²SCAN", "starting_structure": "a calculated one from the Materials Project"}, "ground_state": {"method": "r²SCAN", "program": "dft", "energy_above_hull_meV_per_atom": 0, "magnetic_order": "none"}, "notes_on_the_results": {"notes": ["Among the atoms of Ga, Vzz lies along 2 different directions.", "By Löwdin's projections, Ga's p orbital along the axis of Vzz holds 0.69 electrons, and the two across it 0.79 each on average. These counts move charge from anions to cations, so they compare only between sites with like neighbours, and to about 0.03 electron. In our tests an imbalance of under 0.2 electron followed the gradient poorly.", "At Lu, a coarser mesh of k-points may change the gradient by up to a quarter, or by 0.04 × 10²¹ V/m² where it is small."]}, "run_times": {"this_property": ["r²SCAN single point with electric field gradients, 2 runs (6 atoms): 13 s (1,728 k-points) and 21 s (3,600 k-points) on 16 vCPUs (AMD EPYC).", "r²SCAN single point (6 atoms, 768 k-points): 31 s on 4 vCPUs (AMD EPYC).", "Together these used 11 vCPU-minutes."]}}